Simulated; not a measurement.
{"formula": "Rb2CeAcSe4", "space_group": "P2/m", "property": "magnetic ground state among collinear orders", "method": {"name": "r²SCAN+rVV10", "program": "dft", "known_error": "On compounds of Ce, Yb and the actinides in our tests, it told rightly whether a magnet has a net moment or is an antiferromagnet in 29 of 41, and gave moments to 30 of 43 that have no magnetic order."}, "notes": ["The moments are spins alone, and a site's is that within a sphere whose radius is about 0.4 of its atom's shortest bond.", "The values with spin–orbit coupling rest on a further run, with no atom moved and the spins started along c. All the others leave it out. A small change in Ce's spin doesn't show that the coupling matters little.", "r²SCAN leaves the 4f electron of trivalent Ce at the Fermi level, which can make an insulator a metal. A partly filled 4f shell has several states in r²SCAN, and a calculation can end in one that is up to 0.1 eV per atom above the lowest.", "The moment on Ce is the spin alone, without the orbital moment, which opposes the spin and is usually larger."], "caution": "Some of these results are doubtful; see the notes after them.", "values": {"magnetic_order": "antiferromagnetic", "kind_of_order_is_decided_in_this_method": false, "net_moment_μB_per_formula_unit": 0.0, "site_moments_μB": {"Ce": [1.02, -1.02]}, "with_spin_orbit": {"sizes_of_spin_moments_μB": {"Ce": 1.01}}, "without_it_on_the_same_k_points": {"sizes_of_spin_moments_μB": {"Ce": 1.02}}, "list_of_orders": [{"order": "the ground state's order (spins opposed in all of the Ce–Ce pairs at 4.49 Å, none at 7.77 Å and none at 8.31 Å)", "energy_meV_per_magnetic_atom": -0.4}, {"order": "spins opposed in all of the Ce–Ce pairs at 4.49 Å, none at 7.77 Å and all at 8.31 Å", "energy_meV_per_magnetic_atom": -0.4}, {"order": "spins opposed in all of the Ce–Ce pairs at 4.49 Å, all at 7.77 Å and all at 8.31 Å", "energy_meV_per_magnetic_atom": -0.2}, {"order": "spins opposed in all of the Ce–Ce pairs at 4.49 Å, all at 7.77 Å and none at 8.31 Å", "energy_meV_per_magnetic_atom": -0.2}, {"order": "parallel spins", "energy_meV_per_magnetic_atom": 0}]}, "structure": {"cell": {"a": 7.775, "b": 4.487, "c": 8.308, "beta": 108.19}, "sites": [["Rb", "1a", 0, 0, 0], ["Rb", "1e", 0.5, 0.5, 0], ["Ce", "1f", 0, 0.5, 0.5], ["Ac", "1g", 0.5, 0, 0.5], ["Se", "2m", 0.2262, 0, 0.7045], ["Se", "2n", 0.2544, 0.5, 0.2907]], "relaxed_in": "r²SCAN+rVV10", "starting_structure": "a calculated one from the Alexandria database"}, "ground_state": {"method": "r²SCAN+rVV10", "program": "dft", "energy_above_hull_meV_per_atom": 6}, "notes_on_the_results": {"notes": ["By their coarse meshes of k-points, the list's energies can be several meV off.", "The lowest orders that were compared lie within 1 meV per magnetic atom of each other, so in this method the crystal would order only below about 10 K, if at all, unless other pairs of spins couple more strongly.", "The magnetic order is undecided, since the lowest states are too close to rank with confidence. One of them has a net moment of 1.0 μB per formula unit, and the values are for another. Spins are opposed in all of the Ce–Ce pairs at 4.49 Å. The spins form alternating (010) layers, 4.5 Å apart.", "This is the lowest state found from nine collinear starts. The list's distances and energies, per Ce, are from rougher runs with fewer k-points, on the structure relaxed from parallel spins. With the full k-points, and relaxed only where that promised a gain, this state lies 0.4 meV per Ce below parallel spins. Relaxing this order promised next to no gain, so its structure is the one to which the parallel start relaxed. The gap depends on the order: in r²SCAN+rVV10 and on the same k-points, another state, with a net moment of 1.0 μB per formula unit, has a gap that is 0.08 eV narrower. The list leaves out further states, from 0.0 up.", "Beside the open 4f shell of trivalent Ce, the gap in r²SCAN+rVV10 usually opens at the 4f levels, and one of this size was typically a third of HSE06's in our tests."]}}